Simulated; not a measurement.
{"formula": "Y6BiO12", "space_group": "R-3", "property": "band gap and magnetic moments under pressure", "method": {"name": "r²SCAN, from cells of slightly less and more volume with the shape and atoms relaxed, at 0 K", "program": "dft", "known_error": "In our tests of r²SCAN on nine mostly stiff crystals without moments, the gap's dE/d ln V was on average 1.0 eV from the measured one and its dE/dP 7 meV per GPa, though a soft crystal's error per GPa can be many times that, and those tests say nothing of a magnet's slopes."}, "notes": ["The remaining notes are on the crystal's structure and ground state.", "The ground state's band edges weren't searched for again with spin–orbit coupling, so its gap with that may be too wide. The ground state's two gaps alone don't show whether spin–orbit coupling has inverted the bands.", "Where the moments lie on non-metals, the gap in r²SCAN can be far narrower than a hybrid functional's.", "r²SCAN can choose the wrong magnetic order, or give one to a crystal that really has none."], "caution": "Some of these results are doubtful; see the notes after them.", "structure": {"cell": {"a": 9.915, "c": 9.333}, "sites": [["Y", "18f", 0.0485, 0.258, 0.6488], ["Bi", "3a", 0, 0, 0], ["O", "18f", 0.0388, 0.2239, 0.3986], ["O", "18f", 0.0425, 0.2023, 0.889]], "relaxed_in": "r²SCAN", "starting_structure": "a calculated one from the Alexandria database"}, "values": {"gap_slope_with_pressure_meV_per_GPa": 3.2, "gap_slope_with_log_volume_eV": -0.49, "least_direct_gap_slope_with_log_volume_eV": -0.49, "log_moment_slope_with_log_volume": 0.15, "hydrostatic_bulk_modulus_GPa": 153}, "ground_state": {"method": "r²SCAN", "program": "dft", "energy_above_hull_meV_per_atom": 15, "band_gap_eV": 0.52, "band_gap_with_spin_orbit_eV": 0.52, "magnetic_order": "antiferromagnetic"}, "notes_on_the_results": {"notes": ["With 2% less and more volume (steps of 0.02 in ln V), and the shape and atoms relaxed, in the same magnetic order, the pressure changes by +3.19 and −2.92 GPa, which is a bulk modulus of 153 GPa. Each 1% of volume changes a by 0.33%, as a mean over directions in its plane, and c by 0.35%.", "The r²SCAN gap changes by +9 meV when squeezed and by −10 meV when stretched, so dE/d ln V is −0.49 eV and dE/dP is 3.2 meV per GPa.", "The gap stays direct, so the least direct gap has nearly the same slope.", "The integral of the spin density's size, which is 0.06 μB per atom, changes by −0.31% when squeezed and by +0.31% when stretched, so d ln m/d ln V is 0.15.", "A slope of under 1 eV in the volume is within the method's error, so even its sign is unsure.", "Spin–orbit coupling may invert the bands, and these values, which leave it out, could then be far off.", "The remaining notes are on the crystal's structure and ground state.", "In its magnetic order, a distortion strains the crystal by up to 2.1% and shifts atoms by up to 0.08 Å, which is averaged out in the structure that is given."]}, "run_times": {"this_property": ["r²SCAN relaxation in a fixed cell, 9 runs (38 atoms, 96 k-points, spin-polarised): from 1.9 min (3 steps) to 4.5 min (7 steps) on 16 vCPUs, summing to 30 min.", "r²SCAN single point with band energies, 3 runs (38 atoms, 96 k-points, bands at 60 k-points, spin-polarised): 67 s to 3.1 min each on 16 vCPUs, summing to 5.5 min.", "Together these used 9.6 vCPU-hours."]}}